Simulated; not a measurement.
{"formula": "HgIn2Se4", "space_group": "I-4", "property": "relaxed structure and ground state", "method": {"name": "B3LYP", "program": "dft", "in_general": "The crystal is relaxed with density functional theory in a plane-wave PAW code, using B3LYP, a hybrid functional that was fitted to molecules, with a fifth of exact exchange, with spin. DFT starts from a learned potential's guess (PET-MAD or PET-OMat) where that lies near the starting structure, and from the starting structure too where the guess goes far. A few collinear magnetic orders are tried wherever a moment survives, and the relaxation keeps the starting symmetry unless such an order lowers it. All this is at 0 K, for perfectly ordered crystals, without zero-point energy, spin–orbit coupling, a Hubbard U or long-range dispersion forces. Here r²SCAN relaxes each crystal first and searches its magnetic orders. B3LYP then relaxes it again on a coarser k-mesh, and its energy is corrected to the usual mesh by the change that r²SCAN shows between the two. In HSE06, where we tested it, that leaves an error of about 2 meV per atom in an insulator, and up to 20 in a metal. Where both functionals give a crystal no moments and a gap of over 0.15 eV, and r²SCAN shows that the coarser mesh displaces its structure, that is corrected in the same way."}, "values": {"volume_Å3_per_atom": 31.73, "density_g_per_cm3": 5.58, "formation_energy_eV_per_atom": -0.562, "band_gap_eV": 1.64, "least_direct_gap_eV": 1.64, "magnetic_order": "none"}, "structure": {"cell": {"a": 6.104, "c": 11.922}, "sites": [["Hg", "2a", 0, 0, 0], ["In", "2b", 0, 0, 0.5], ["In", "2c", 0, 0.5, 0.25], ["Se", "8g", 0.2326, 0.2539, 0.6342]], "relaxed_in": "B3LYP", "starting_structure": "a measured one from the Crystallography Open Database", "before_relaxation": {"space_group": "I-4", "cell": {"a": 5.764, "c": 11.8}, "sites": [["Hg", "2a", 0, 0, 0], ["In", "2b", 0, 0, 0.5], ["In", "2c", 0, 0.5, 0.25], ["Se", "8g", 0.23, 0.27, 0.637]]}}, "measured": ["Measured at an unlisted temperature: a = 5.764 Å and c = 11.800 Å (Hahn et al., Zeitschrift für anorganische und allgemeine Chemie 279, 241, 1955; COD 1537377). The relaxed volume is 13.3% larger. In the measured cell, the relaxed fractional coordinates put every atom within 0.10 Å of its measured place."], "notes_on_the_results": {"notes": ["Relaxed HgIn₂Se₄: space group I-4, 7 atoms in the primitive cell, 31.73 Å³ per atom, 5.58 g/cm³", "Neighbours: Hg has 4 Se at 2.74 Å [HgSe₄ tetrahedron]. In1 has 4 Se at 2.64 Å [InSe₄ tetrahedron, angles 105 to 112°]. In2 has 4 Se at 2.64 Å [InSe₄ tetrahedron, angles 106 to 117°]. Se has 2 In at 2.64 Å and 1 Hg at 2.74 Å.", "Formation energy: −0.562 eV per atom, from solid Hg (space group R-3m), tetragonal In (space group I4/mmm) and trigonal Se (space group P3_121).", "Magnetism: no moments.", "r²SCAN had relaxed the crystal to 29.42 Å³ per atom.", "Band gap (B3LYP): 1.64 eV, direct, at Γ. On this structure r²SCAN's gap is 1.00 eV, and direct."]}, "run_times": {"this_calculation": ["r²SCAN single point, 4 runs (7 atoms): from 5 s (32 k-points) to 19 s (4×4×4 k-mesh, spin-polarised) on 4 vCPUs (Intel Xeon), summing to 50 s.", "r²SCAN relaxation (7 atoms, 4×4×4 k-mesh, 3 steps): 12 s on 4 vCPUs (Intel Xeon).", "B3LYP relaxation (7 atoms, 32 k-points, 6 steps): 29 s on 16 vCPUs (AMD EPYC).", "r²SCAN single point with band energies, 2 runs (7 atoms, 5×5×5 k-mesh): 8 s (bands at 3 k-points) and 59 s (bands at 97 k-points) on 4 vCPUs (Intel Xeon).", "B3LYP single point (7 atoms, 75 k-points): 22 s on 16 vCPUs (Intel Xeon).", "Together these used 22 vCPU-minutes."]}}